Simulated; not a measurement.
{"title": "The residual resistivity of Rh (fcc) with Mo on sites of Rh, 5.8 for each 100 of all its sites", "composition, at.%": {"Rh": 94.2, "Mo": 5.8}, "the perfect crystal": "Rh (fcc), Fm-3m (225)", "series": ["The residual resistivity of Rh (fcc) with Mo on sites of Rh", "The residual resistivity of Rh (fcc) with defects, about 6 for each 100 of all the crystal's sites", "The residual resistivity of metals with Mo on sites of the host, about 6 for each 100 of all the crystal's sites"], "method": "The Kubo–Greenwood formula, summed by our own script on the levels and velocities of plane-wave PAW DFT in VASP 6.6.1, in r²SCAN, PBEsol and LDA, all on structures that PBEsol relaxed at 400 eV on 2×2×2 k-points. Each method has one self-consistent run on each cell, on 8 other inequivalent k-points, at 400 eV, with a Gaussian smearing of 0.1 eV and the PBE PAW datasets Mo and Rh. The runs have no spin, and no moments were tried. A periodic cell conducts perfectly by itself, so each one's conductivity, as a mean over directions, was summed with an added scattering rate η of 0.1 to 0.5 eV (a Lorentzian's half width), and fitted to 1/(ρ + aη) + cη. The result is the cells' mean ρ, and the extrapolation is our own. The atoms are at rest, so it leaves out phonons, as well as grain boundaries, surfaces, spin–orbit coupling and localisation beyond the cell.", "structures found by": "Three supercells of different shapes each had 208 Rh sites. In each, 12 random Rh atoms were replaced by Mo. Each cell was shaken and relaxed on the learned potential PET-MAD, and PBEsol then relaxed its atoms and its cell. The disorder is frozen in, and wasn't annealed. We didn't calculate whether the crystal would hold so much, or would hold it in this form, so a real film may instead have other defects, clusters or a second phase.", "our tests": "We compared about 680 of our results with about 3 defects for each 100 sites, in PBEsol, with the dilute limit by another method and program, which they needn't match exactly. In hosts with ample carriers, about 530 defects with no spin gave a median of 0.99 times that limit, with four fifths between 0.78 and 1.22 times, and all between 0.3 and 2.5. Another 70 weak scatterers, whose limit is under 5 µΩ·cm, gave 0.8 to 2.3 times, and 34 that were run with spin 0.2 to 1.9. In semimetals and other hosts with few carriers, 46 gave 0.1 to 3.3 times. That leaves out the cases that we call unresolved and ten whose guests lay in another place, and no larger amount was compared. The functionals share these errors, so their spread is no bound on them.", "lab check": "This method narrowly passed its lab check on crystals. r²SCAN (or PBEsol, for three with moments) was off by a factor of 1.32 on average, where our limit for passing is 1.35, against the measured residual resistivities of 21 crystals with 2 to 26% of vacancies or solutes. It gave 0.6 to 1.3 times the measured value, but 3.5 times for one nitride whose perfect crystal is unstable. It put in the right order all ten pairs that differ only in amount, and whose measured values differ by over 20%. None had interstitials or exchanged atoms, and none was of NiAl, TiN, Ru, Mo, Rh or Ir.", "results": {"r²SCAN": {"the residual resistivity, in µΩ·cm": 12.2, "the same from each cell alone, µΩ·cm": [11.9, 12.4, 12.5], "the same from η of 0.2 to 0.6 eV, µΩ·cm": 12.9, "the same for the perfect crystal, which should give zero, µΩ·cm": 0.3, "states at the Fermi level, per eV and atom": 1.1, "the perfect crystal's states there": 1.1}, "PBEsol": {"the residual resistivity, in µΩ·cm": 11.9, "the same from each cell alone, µΩ·cm": [11.8, 11.5, 12.2], "the same from η of 0.2 to 0.6 eV, µΩ·cm": 12.6, "the same for the perfect crystal, which should give zero, µΩ·cm": 0.3, "states at the Fermi level, per eV and atom": 1.2, "the perfect crystal's states there": 1.2}, "LDA": {"the residual resistivity, in µΩ·cm": 11.8, "the same from each cell alone, µΩ·cm": [11.7, 11.5, 12.2], "the same from η of 0.2 to 0.6 eV, µΩ·cm": 12.5, "the same for the perfect crystal, which should give zero, µΩ·cm": 0.3, "states at the Fermi level, per eV and atom": 1.1, "the perfect crystal's states there": 1.2}}, "the methods' range, as % of their mean": 3, "the resistivity over the number of defects for each 100 of all the sites, µΩ·cm": {"r²SCAN": 2.1, "PBEsol": 2.1, "LDA": 2.0}, "each element's rough share of the states at the Fermi level within the atoms' spheres, in r²SCAN, %": {"Rh": 96, "Mo": 4}, "the relaxed cells, in PBEsol": {"density, g/cm³": 12.6, "the perfect crystal's density, g/cm³": 12.7, "swelling over the perfect crystal with as many sites, % by volume (unsure by 0.5 points or more)": 0.7, "the largest principal strain of any cell against the perfect crystal, at equal volumes, % (unsure by up to 2 points)": 0.1, "rms move of the atoms from their sites, Å": 0.02, "shortest and typical distance from an atom of the first element to the nearest of the second, Å": {"Mo–Mo": [2.78, 3.44], "Mo–Rh": [2.58, 2.62], "Rh–Rh": [2.62, 2.65]}}, "the first cell": {"vectors, Å": [[3.787, -9.453, 9.461], [3.782, -7.565, -11.355], [13.242, 5.671, 0.004]], "atoms, Å": [["Mo", 17.07, -11.36, -1.89], ["Mo", 9.45, -7.54, -5.66], ["Mo", 11.31, -11.32, -0.07], ["Mo", 15.15, -7.54, -0.01], ["Mo", 13.3, -11.32, 1.95], ["Mo", 7.53, -3.85, -7.53], ["Mo", 5.68, -9.47, -3.78], ["Mo", 15.12, 0.01, -3.78], ["Mo", 15.13, 0.0, 0.0], ["Mo", 7.57, -1.9, -1.89], ["Mo", 7.52, -3.78, 3.73], ["Mo", 9.5, -3.8, 5.72], ["Rh", 17.02, -3.79, -9.46], ["Rh", 17.03, -5.67, -7.57], ["Rh", 17.05, -7.54, -5.68], ["Rh", 15.15, -11.36, -3.81], ["Rh", 17.02, -9.46, -3.77], ["Rh", 18.93, -7.58, -3.8], ["Rh", 15.15, -13.23, -1.9], ["Rh", 18.9, -9.46, -1.89], ["Rh", 11.36, -5.68, -9.44], ["Rh", 13.23, -3.78, -9.47], ["Rh", 15.12, -1.91, -9.47], ["Rh", 9.47, -9.45, -7.59], ["Rh", 11.36, -7.59, -7.56], ["Rh", 13.26, -5.71, -7.55], ["Rh", 15.11, -3.81, -7.6], ["Rh", 9.46, -11.34, -5.68], ["Rh", 11.35, -9.49, -5.68], ["Rh", 13.25, -7.57, -5.67], ["Rh", 15.14, -5.68, -5.67], ["Rh", 17.04, -3.78, -5.67], ["Rh", 9.47, -13.25, -3.79], ["Rh", 11.36, -11.34, -3.79], ["Rh", 13.24, -9.46, -3.79], ["Rh", 15.12, -7.58, -3.78], ["Rh", 17.04, -5.67, -3.78], ["Rh", 9.45, -15.12, -1.89], ["Rh", 11.36, -13.24, -1.89], ["Rh", 13.24, -11.35, -1.88], ["Rh", 15.13, -9.46, -1.89], ["Rh", 17.01, -7.57, -1.88], ["Rh", 15.13, -11.35, -0.01], ["Rh", 17.02, -9.45, 0.01], ["Rh", 18.93, -7.58, 0.02], ["Rh", 5.65, -7.56, -9.47], ["Rh", 7.57, -5.67, -9.46], ["Rh", 9.43, -3.74, -9.44], ["Rh", 5.68, -9.44, -7.55], ["Rh", 7.56, -7.55, -7.57], ["Rh", 9.46, -5.68, -7.57], ["Rh", 11.34, -3.78, -7.57], ["Rh", 13.24, -1.89, -7.57], ["Rh", 15.13, -0.01, -7.56], ["Rh", 5.67, -11.34, -5.67], ["Rh", 7.57, -9.45, -5.68], ["Rh", 11.34, -5.68, -5.69], ["Rh", 13.26, -3.77, -5.68], ["Rh", 15.13, -1.88, -5.67], ["Rh", 7.53, -11.33, -3.79], ["Rh", 9.46, -9.45, -3.8], ["Rh", 11.33, -7.55, -3.82], ["Rh", 13.24, -5.67, -3.79], ["Rh", 15.13, -3.79, -3.8], ["Rh", 7.56, -13.22, -1.91], ["Rh", 9.44, -11.36, -1.86], ["Rh", 11.35, -9.45, -1.89], ["Rh", 13.26, -7.53, -1.86], ["Rh", 15.14, -5.67, -1.88], ["Rh", 17.03, -3.78, -1.89], ["Rh", 7.55, -15.14, 0.0], ["Rh", 9.48, -13.22, 0.01], ["Rh", 13.24, -9.48, -0.01], ["Rh", 17.02, -5.69, 0.0], ["Rh", 15.12, -9.44, 1.87], ["Rh", 17.04, -7.54, 1.91], ["Rh", 3.78, -7.58, -7.55], ["Rh", 5.68, -5.65, -7.6], ["Rh", 5.67, -7.58, -5.66], ["Rh", 7.57, -5.7, -5.68], ["Rh", 9.45, -3.78, -5.7], ["Rh", 11.36, -1.91, -5.68], ["Rh", 13.25, 0.0, -5.67], ["Rh", 7.57, -7.58, -3.77], ["Rh", 9.46, -5.68, -3.78], ["Rh", 11.35, -3.8, -3.77], ["Rh", 13.26, -1.88, -3.77], ["Rh", 5.68, -11.34, -1.9], ["Rh", 7.56, -9.45, -1.9], ["Rh", 9.46, -7.57, -1.89], ["Rh", 11.36, -5.69, -1.89], ["Rh", 13.25, -3.78, -1.89], ["Rh", 15.13, -1.88, -1.88], ["Rh", 7.56, -11.34, 0.01], ["Rh", 9.48, -9.45, 0.02], ["Rh", 11.35, -7.56, 0.01], ["Rh", 13.25, -5.68, 0.01], ["Rh", 15.12, -3.8, 0.03], ["Rh", 7.57, -13.24, 1.89], ["Rh", 9.49, -11.36, 1.89], ["Rh", 11.37, -9.49, 1.89], ["Rh", 13.25, -7.57, 1.88], ["Rh", 15.14, -5.69, 1.89], ["Rh", 17.02, -3.79, 1.89], ["Rh", 13.24, -9.46, 3.78], ["Rh", 15.14, -7.56, 3.79], ["Rh", 17.03, -5.68, 3.79], ["Rh", 3.78, -5.68, -5.66], ["Rh", 5.66, -3.76, -5.68], ["Rh", 7.58, -1.9, -5.71], ["Rh", 3.78, -7.56, -3.79], ["Rh", 5.69, -5.67, -3.8], ["Rh", 7.56, -3.77, -3.78], ["Rh", 9.45, -1.9, -3.78], ["Rh", 11.34, -0.01, -3.8], ["Rh", 13.25, 1.88, -3.78], ["Rh", 5.65, -7.57, -1.89], ["Rh", 7.56, -5.67, -1.9], ["Rh", 9.45, -3.76, -1.88], ["Rh", 11.36, -1.89, -1.9], ["Rh", 13.25, 0.0, -1.89], ["Rh", 5.7, -9.45, 0.0], ["Rh", 7.55, -7.55, -0.02], ["Rh", 9.45, -5.68, 0.0], ["Rh", 11.34, -3.78, -0.01], ["Rh", 13.24, -1.88, 0.0], ["Rh", 5.69, -11.33, 1.87], ["Rh", 7.56, -9.43, 1.89], ["Rh", 9.45, -7.56, 1.89], ["Rh", 11.35, -5.67, 1.9], ["Rh", 13.25, -3.79, 1.88], ["Rh", 15.13, -1.89, 1.87], ["Rh", 7.55, -11.34, 3.78], ["Rh", 9.47, -9.46, 3.78], ["Rh", 11.35, -7.55, 3.79], ["Rh", 13.24, -5.68, 3.79], ["Rh", 15.13, -3.78, 3.82], ["Rh", 13.27, -7.58, 5.68], ["Rh", 15.12, -5.65, 5.69], ["Rh", 17.04, -3.79, 5.66], ["Rh", 1.91, -3.79, -5.64], ["Rh", 3.76, -3.79, -3.76], ["Rh", 5.68, -1.87, -3.76], ["Rh", 7.57, 0.01, -3.76], ["Rh", 3.75, -5.69, -1.89], ["Rh", 5.68, -3.78, -1.89], ["Rh", 9.46, -0.01, -1.9], ["Rh", 11.37, 1.91, -1.9], ["Rh", 13.24, 3.78, -1.89], ["Rh", 3.78, -7.56, 0.0], ["Rh", 5.69, -5.66, 0.02], ["Rh", 7.57, -3.77, -0.01], ["Rh", 9.46, -1.89, 0.0], ["Rh", 11.34, 0.0, 0.02], ["Rh", 13.27, 1.87, 0.0], ["Rh", 5.67, -7.56, 1.9], ["Rh", 7.57, -5.68, 1.93], ["Rh", 9.45, -3.78, 1.9], ["Rh", 11.36, -1.9, 1.91], ["Rh", 13.25, 0.0, 1.89], ["Rh", 5.68, -9.45, 3.77], ["Rh", 7.58, -7.56, 3.8], ["Rh", 9.45, -5.63, 3.8], ["Rh", 11.35, -3.78, 3.79], ["Rh", 13.24, -1.88, 3.79], ["Rh", 15.14, -0.01, 3.76], ["Rh", 5.68, -11.33, 5.66], ["Rh", 7.57, -9.45, 5.67], ["Rh", 9.46, -7.57, 5.68], ["Rh", 11.34, -5.67, 5.68], ["Rh", 13.24, -3.78, 5.67], ["Rh", 15.13, -1.89, 5.68], ["Rh", 11.35, -7.55, 7.57], ["Rh", 13.25, -5.66, 7.59], ["Rh", 15.12, -3.77, 7.59], ["Rh", 1.89, -3.81, -1.89], ["Rh", 3.78, -1.9, -1.89], ["Rh", 5.68, 0.0, -1.89], ["Rh", 3.76, -3.79, -0.01], ["Rh", 5.7, -1.88, -0.01], ["Rh", 7.57, 0.01, -0.03], ["Rh", 9.46, 1.89, -0.01], ["Rh", 11.34, 3.8, 0.0], ["Rh", 3.78, -5.68, 1.87], ["Rh", 5.68, -3.79, 1.89], ["Rh", 7.58, -1.89, 1.9], ["Rh", 9.47, 0.01, 1.87], ["Rh", 11.35, 1.89, 1.88], ["Rh", 3.76, -7.58, 3.77], ["Rh", 5.69, -5.67, 3.81], ["Rh", 9.45, -1.93, 3.8], ["Rh", 11.35, 0.01, 3.81], ["Rh", 5.66, -7.58, 5.67], ["Rh", 7.58, -5.63, 5.67], ["Rh", 11.35, -1.9, 5.68], ["Rh", 5.67, -9.47, 7.57], ["Rh", 7.55, -7.58, 7.56], ["Rh", 9.45, -5.68, 7.57], ["Rh", 1.89, -1.88, 0.01], ["Rh", 3.78, -0.02, -0.01], ["Rh", 5.66, 1.86, 0.02], ["Rh", 1.9, -3.79, 1.89], ["Rh", 3.77, -1.88, 1.91], ["Rh", 5.68, 0.0, 1.89], ["Rh", 3.78, -3.78, 3.78], ["Rh", 3.79, -5.67, 5.67], ["Rh", 3.79, -7.56, 7.57], ["Rh", 3.79, -9.45, 9.46]]}, "run_times": ["relaxations with the learned potential PET-MAD, and not DFT, 4 runs (208 atoms): 18 to 39 s each on 4 vCPUs (AMD EPYC, Intel Xeon).", "PBEsol relaxation, in VASP, 4 runs (208 atoms): 1,520 to 2,993 s each on 32 vCPUs (Intel Xeon).", "r²SCAN single point with optical matrix elements, in VASP, 6 runs (208 atoms): 2,583 to 10,026 s each on 32 vCPUs (AMD EPYC).", "PBEsol single point with optical matrix elements, in VASP, 6 runs (208 atoms): 1,540 to 7,953 s each on 32 vCPUs (AMD EPYC, Intel Xeon).", "LDA single point with optical matrix elements, in VASP, 6 runs (208 atoms): 1,987 to 5,939 s each on 32 vCPUs (AMD EPYC)."]}